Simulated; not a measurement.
{"formula": "MgZn2P2", "space_group": "P-3m1", "property": "dielectric response", "method": {"name": "r²SCAN perturbation theory, at 0 K", "program": "dft", "known_error": "In our tests against measurements, in r²SCAN, electronic permittivities of main-group and closed-shell compounds were typically 4% too high (65 crystals), and static ones from 20 to 40 were 16% off (20, mostly measured at room temperature)."}, "notes": ["In our tests on crystals that have gaps under 1.5 eV and no Pb or Bi, the electronic permittivity was up to 40% off.", "The indices and the reflectance, at normal incidence, hold well below the gap and above the vibrations, and the polarisability is by Clausius and Mossotti's relation. A single permittivity is a mean over directions, and the single index and the reflectance follow from the mean electronic permittivity. The principal indices are listed lowest first, and the birefringence is their spread.", "Tensors have x along a and y in the plane of a and b, and a Born tensor is that of the atom at its site's listed position, with a row for each direction of the field.", "The listed frequencies are harmonic, at Γ and transverse, with each degenerate set given once. Stability away from Γ wasn't calculated."], "caution": "Some of these results are doubtful; see the notes after them.", "structure": {"cell": {"a": 3.922, "c": 6.484}, "sites": [["Mg", "1a", 0, 0, 0], ["Zn", "2d", "1/3", "2/3", 0.3675], ["P", "2d", "1/3", "2/3", 0.7562]], "relaxed_in": "r²SCAN", "starting_structure": "a calculated one, made by putting other elements into a structure from the Materials Project or the Crystallography Open Database and relaxing it with the learned potential PET-OMat"}, "values": {"static_permittivity": 25.5, "electronic_permittivity": 10.6, "ionic_permittivity": 14.9, "refractive_index": 3.26, "principal_refractive_indices": [3.232, 3.267, 3.267], "birefringence": 0.035, "reflectance_below_the_gap": 0.281, "electronic_polarisability_Å3_per_formula_unit": 15.7, "static_permittivity_tensor": [[24.0, 0, 0], [0, 24.0, 0], [0, 0, 28.5]], "electronic_permittivity_tensor": [[10.7, 0, 0], [0, 10.7, 0], [0, 0, 10.4]], "born_charges_e": [{"site": "Mg", "mean": 2.93, "tensor": [[2.7, 0, 0], [0, 2.7, 0], [0, 0, 3.39]]}, {"site": "Zn", "mean": 1.8, "tensor": [[1.93, 0, 0], [0, 1.93, 0], [0, 0, 1.56]]}, {"site": "P", "mean": -3.27, "tensor": [[-3.28, 0, 0], [0, -3.28, 0], [0, 0, -3.25]]}], "infrared_active_frequencies_cm-1": [152, 194, 254, 256], "permittivity_that_each_adds": [3.62, 5.74, 5.23, 0.27], "other_optical_frequencies_cm-1": [99, 136, 267, 302], "highest_polar_longitudinal_frequency_cm-1": 344}, "ground_state": {"method": "r²SCAN", "program": "dft", "energy_above_hull_meV_per_atom": 0, "magnetic_order": "none"}, "notes_on_the_results": {"notes": ["The k-mesh may be coarse for the vibrations. It wasn't refined further, since a small error in their forces would change the static permittivity by under 4%.", "Of the 14.9 that the ions add to the mean permittivity, 5.74 comes from the vibration at 194 cm⁻¹ (kinetic energy 68% P, 16% Mg and 16% Zn), 5.23 from that at 254 cm⁻¹ (71% P and 28% Zn) and 3.62 from that at 152 cm⁻¹ (87% Mg and 12% Zn). The polar vibrations' mean frequency, weighted by what each adds and taken over inverse squares, is 194 cm⁻¹.", "The lowest optical vibration's kinetic energy is 73% Zn and 27% P, and the highest one's 99% P.", "The structure's symmetry forbids piezoelectricity.", "The remaining notes are on the crystal's structure and ground state.", "At its size, the gap in r²SCAN is typically 20 to 40% too narrow, by our tests, and can be under half the real one."]}, "run_times": {"this_property": ["r²SCAN DFPT Γ-point phonons, permittivity and Born charges with their ground state (5 atoms, 240 k-points, 648-point k-mesh for the density and further k-points of its own for the field's response): 55 s on 4 vCPUs (Intel Xeon 6975P-C)."]}}